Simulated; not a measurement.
{"formula": "Ba2MnTaO6", "space_group": "I4/mmm", "property": "relaxed structure and formation energy", "method": {"name": "r²SCAN+U (U = 1.7 eV on Mn)", "program": "dft", "known_error": "On oxides and halides with a U in our tests, it missed measured formation enthalpies by 0.03 eV per atom and volumes by 1% on average. Its competing phases and elements may have used any of our builds. Put on one zero, their energies agreed within 0.13 meV per atom in nine of ten, but about one magnetic run in fifty ended in another state."}, "notes": ["A learned potential took the relaxation's first steps, and DFT finished it. No distortion of lower symmetry was looked for, except any that an order of spins or orbitals brings, so the crystal may be unstable against one.", "The values with spin–orbit coupling rest on a further run, with no atom moved and the spins started along c. All the others leave it out.", "The hull is built from a list of measured and predicted phases of these elements, in the same method. Most of those were relaxed by a learned potential and then loosely by DFT, which in a few left the potential's cell as it was.", "The energies of the metals with a U, and of O₂, F₂ and Cl₂, each have a shift that is fitted to measured formation enthalpies.", "A label such as O1 counts that element's sites, in the structure's order.", "The formation energy is relative to bcc Ba, Mn's fitted energy, bcc Ta and O₂'s fitted energy.", "The relaxed crystal is itself among the listed phases, one from the Materials Project.", "Its gap is called direct or indirect in the zone of the magnetic cell, which is twice as large as the crystal's primitive cell and folds its bands.", "In our tests on oxides, the gap in r²SCAN with a U missed measured ones by 0.5 eV on average, and was about as often too wide as too narrow.", "r²SCAN+U can choose the wrong magnetic order, or give one to a crystal that really has none."], "caution": "Some of these results are doubtful; see the notes after them.", "structure": {"cell": {"a": 5.592, "c": 8.615}, "sites": [["Ba", "4d", 0, 0.5, 0.25], ["Mn", "2a", 0, 0, 0], ["Ta", "2b", 0, 0, 0.5], ["O", "4e", 0, 0, 0.2712], ["O", "8h", 0.2462, 0.2462, 0]], "relaxed_in": "r²SCAN+U (U = 1.7 eV on Mn)", "before_relaxation": {"source": "a calculated one from the Materials Project", "space_group": "I4/mmm", "cell": {"a": 5.66, "c": 8.699}, "sites": [["Ba", "4d", 0, 0.5, 0.25], ["Mn", "2a", 0, 0, 0], ["Ta", "2b", 0, 0, 0.5], ["O", "4e", 0, 0, 0.271], ["O", "8h", 0.247, 0.247, 0]]}}, "values": {"formation_energy_eV_per_atom": -3.076, "energy_above_hull_meV_per_atom": 2, "band_gap_eV": 1.03, "gap_is_direct": false, "least_direct_gap_eV": 1.35, "density_g_per_cm3": 7.48, "volume_Å3_per_atom": 13.47, "magnetic_order": "antiferromagnetic", "kind_of_order_is_decided_in_this_method": true, "net_moment_μB_per_formula_unit": 0.0, "formation_energy_with_spin_orbit_eV_per_atom": -3.075, "band_gap_with_spin_orbit_eV": 1.04, "dimensions_of_bonding": 3, "is_polar": false, "nearest_neighbours_Å": {"Mn–O": 1.95, "Ta–O": 1.97, "Ba–O": 2.8}, "neighbours": {"Ba": "12 O (4 at 2.80 and 8 at 2.92 Å) [BaO₁₂ cuboctahedron]", "Mn": "6 O (4 at 1.95 and 2 at 2.34 Å) [MnO₆ octahedron, uneven bonds]", "Ta": "6 O (2 at 1.97 and 4 at 2.01 Å) [TaO₆ octahedron]", "O1": "1 Ta at 1.97 Å, 1 Mn at 2.34 Å (Ta–O–Mn 180°) and 4 Ba at 2.80 Å", "O2": "1 Mn at 1.95 Å, 1 Ta at 2.01 Å (Mn–O–Ta 180°) and 4 Ba at 2.92 Å"}, "shortest_distances_of_other_pairs_Å": {"Ba–Mn": 3.53, "Ba–Ta": 3.53, "Ba–Ba": 3.95, "Mn–Ta": 3.95}, "lowest_mixture_of_other_formulas": [{"formula": "Ba3MnTa2O9", "space_group": "P-3m1", "share_of_atoms": 0.75, "formation_energy_eV_per_atom": -3.257, "structure_is_from": "the Materials Project"}, {"formula": "BaMnO3", "space_group": "P6_3mc", "share_of_atoms": 0.25, "formation_energy_eV_per_atom": -2.539, "structure_is_from": "the Materials Project"}], "energy_above_that_mixture_meV_per_atom": 2}, "notes_on_the_results": {"notes": ["Through its 12 O, Ba shares faces with 6 Ba, 4 Mn and 4 Ta, and corners with 12 Ba. Through its 6 O, Mn shares faces with 8 Ba, and corners with 6 Ta. Through its 6 O, Ta shares faces with 8 Ba, and corners with 6 Mn.", "Another structure of this formula, one from the Materials Project in space group Pnma, lies 1 meV per atom above the crystal, which counts as a tie, and has nearly the same volume.", "In rougher runs, whose k-points may differ, another magnetic order lies only 1.7 meV per Mn above the one that is given, and has a gap in r²SCAN+U that is about 0.8 eV wider.", "Occupations of the d shells' natural orbitals, out of 1 for each spin, with U = 1.7 eV on Mn: Mn, majority 1.00, 0.99 × 2, 0.98, 0.43 and minority 0.24, 0.13, 0.10, 0.08, 0.07.", "The electrons with a U may settle in several states, and this is the lowest that a search found in this cell."]}, "run_times": {"relaxation_and_ground_state": ["r²SCAN+U single point, 11 runs (spin-polarised): from 8 s (10 atoms, 75 k-points) to 26 s (10 atoms, 432 k-points) on 4 vCPUs (AMD EPYC), summing to 2.6 min.", "r²SCAN+U single point (20 atoms, 216 k-points, spin-polarised): 18 s on 16 vCPUs (AMD EPYC).", "r²SCAN+U search for the lowest filling of the orbitals, 2 runs (spin-polarised, light settings): 7 s (10 atoms, 16 k-points) and 12 s (20 atoms, 8 k-points) on 4 vCPUs (AMD EPYC).", "r²SCAN+U relaxation (10 atoms, 75 k-points, spin-polarised, 5 steps): 17 s on 4 vCPUs (AMD EPYC).", "r²SCAN+U single point with band energies, 5 runs (20 atoms, 216 k-points, spin-polarised): from 17 s to 24 s (both of those: bands at 7 k-points) on 16 vCPUs (AMD EPYC), summing to 1.8 min.", "r²SCAN+U single point with band energies (20 atoms, 32 k-points, bands at 12 k-points, spin-polarised): 19 s on 4 vCPUs (AMD EPYC).", "r²SCAN+U+SOC single point with band energies (20 atoms, 32 k-points, bands at 12 k-points): 85 s on 16 vCPUs (AMD EPYC).", "Together these used 70 vCPU-minutes."]}}